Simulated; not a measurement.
{"formula": "Ba2Ga2Ge2P", "space_group": "C2/m", "property": "plasma frequency and Fermi velocity", "method": {"name": "r²SCAN", "program": "The DFT code and BoltzTraP2 26.3.1", "known_error": "In our tests on 28 metals, its plasma frequencies missed the measured ones by 13% in the median and were mostly too high, most of all in the magnets Fe and FeSn, at 1.7 and 2.6 times the measured."}, "notes": ["BoltzTraP2 interpolated the bands from 326 irreducible k-points. The sums over the Fermi surface are at 300 K, without spin–orbit coupling. The plasma frequency is Drude's, unscreened. All electrons are taken to have one mean free path λ, which isn't calculated. Correlations that make electrons heavier are left out."], "values": {"plasma_frequency_eV": 2.95, "rms_fermi_velocity_1e5_m_per_s": 6.32, "resistivity_times_mean_free_path_1e-16_ohm_m2": 40.1, "lowest_plasma_frequency_eV": 1.23, "highest_plasma_frequency_eV": 4.73, "resistivity_times_mean_free_path_along_best_axis_1e-16_ohm_m2": 17.1, "resistivity_times_mean_free_path_along_worst_axis_1e-16_ohm_m2": 142}, "structure": {"cell": {"a": 10.796, "b": 4.928, "c": 8.459, "beta": 127.34}, "sites": [["Ba", "4i", 0.4285, 0, 0.1808], ["Ga", "4i", 0.2202, 0, 0.3525], ["Ge", "4i", 0.1484, 0, 0.5961], ["P", "2a", 0, 0, 0]], "relaxed_in": "r²SCAN", "starting_structure": "a calculated one from the Alexandria database"}, "ground_state": {"method": "r²SCAN", "program": "dft", "energy_above_hull_meV_per_atom": 98, "magnetic_order": "none"}, "notes_on_the_results": {"notes": ["The plasma frequency is 4.73 eV along b, 1.47 at 9° from the normal to the ab plane and 1.23 at 9° from a, with a root mean square of 2.95. On their own k-mesh, these sums have 0.21 states per eV and atom at the Fermi level.", "The resistivity times λ is 17.1 × 10⁻¹⁶ Ω m² along b, 106 at 18° from the normal to the ab plane and 142 at 18° from a, with a harmonic mean of 40.1."]}, "run_times": {"this_property": ["r²SCAN single point with band energies, 3 runs (7 atoms, 256 k-points): from 7 s (bands at 320 k-points) to 13 s (bands at 119 k-points) on 16 vCPUs, summing to 28 s.", "BoltzTraP2, band interpolation and Boltzmann transport, 2 runs (7 atoms): 2 s (2 bands, 119 irreducible k-points) and 3 s (4 bands, 326 irreducible k-points) on 4 vCPUs (AMD EPYC).", "Together these used 7.8 vCPU-minutes."]}}